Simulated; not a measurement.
{"formula": "Na3In3RhO8", "space_group": "R-3m", "property": "relaxed structure and formation energy", "method": {"name": "r²SCAN", "program": "dft", "known_error": "On oxides and halides in our tests, it missed measured formation enthalpies by 0.07 eV per atom and volumes by 1% on average. Its competing phases and elements may have used any of our builds. Put on one zero, their energies agreed within 0.13 meV per atom in nine of ten, but about one magnetic run in fifty ended in another state."}, "notes": ["A learned potential took the relaxation's first steps, and DFT finished it. No distortion of lower symmetry was looked for, except any that an order of spins or orbitals brings, so the crystal may be unstable against one.", "The hull is built from a list of measured and predicted phases of these elements, in the same method. Most of those were relaxed by a learned potential and then loosely by DFT, which in a few left the potential's cell as it was.", "In our tests the cohesive energies of 22 transition metals missed by 0.4 eV per atom on average, and a compound carries its elements' errors in proportion.", "A label such as O1 counts that element's sites, in the structure's order.", "The formation energy is relative to bcc Na, tetragonal In, fcc Rh and O₂ molecules.", "Our list of phases has no other structure of this formula, so none was compared.", "The calculation leaves out spin–orbit coupling, which is strong on Rh, and can change or remove the moments, and with them the order and any gap.", "r²SCAN can choose the wrong magnetic order, or give one to a crystal that really has none."], "caution": "Some of these results are doubtful; see the notes after them.", "structure": {"cell": {"a": 6.409, "c": 16.249}, "sites": [["Na", "9d", 0.5, 0, 0.5], ["In", "9e", 0.5, 0, 0], ["Rh", "3a", 0, 0, 0], ["O", "6c", 0, 0, 0.2624], ["O", "18h", 0.1543, 0.8457, 0.0663]], "relaxed_in": "r²SCAN", "before_relaxation": {"source": "a calculated one from the Alexandria database", "space_group": "R-3m", "cell": {"a": 6.495, "c": 16.573}, "sites": [["Na", "9d", 0.5, 0, 0.5], ["In", "9e", 0.5, 0, 0], ["Rh", "3a", 0, 0, 0], ["O", "6c", 0, 0, 0.2624], ["O", "18h", 0.1541, 0.8459, 0.0661]]}}, "values": {"formation_energy_eV_per_atom": -1.666, "energy_above_hull_meV_per_atom": 29, "cohesive_energy_eV_per_atom": 4.24, "band_gap_eV": 0.32, "gap_is_direct": true, "least_direct_gap_eV": 0.32, "density_g_per_cm3": 5.55, "volume_Å3_per_atom": 12.84, "magnetic_order": "ferromagnetic", "kind_of_order_is_decided_in_this_method": false, "net_moment_μB_per_formula_unit": 1.0, "dimensions_of_bonding": 3, "is_polar": false, "nearest_neighbours_Å": {"Rh–O": 2.02, "In–O": 2.18, "Na–O": 2.42}, "neighbours": {"Na": "6 O at 2.42 Å [NaO₆ octahedron, angles 76 to 104°]", "In": "6 O (2 at 2.18 and 4 at 2.20 Å) [InO₆ octahedron, angles 77 to 103°]", "Rh": "6 O at 2.02 Å [RhO₆ octahedron, angles 86 to 94°]", "O1": "3 In at 2.18 Å and 3 Na at 2.42 Å", "O2": "1 Rh at 2.02 Å, 2 In at 2.20 Å and 2 Na at 2.42 Å"}, "shortest_distances_of_other_pairs_Å": {"Na–Na": 3.2, "In–In": 3.2, "In–Rh": 3.2, "Na–In": 3.28, "Na–Rh": 3.28}, "lowest_mixture_of_other_formulas": [{"formula": "NaInO2", "space_group": "R-3m", "share_of_atoms": 0.8, "formation_energy_eV_per_atom": -1.88, "structure_is_from": "the Materials Project"}, {"formula": "RhO2", "space_group": "P4_2/mnm", "share_of_atoms": 0.2, "formation_energy_eV_per_atom": -0.956, "structure_is_from": "the Materials Project"}], "energy_above_that_mixture_meV_per_atom": 29}, "notes_on_the_results": {"notes": ["Through its 6 O, Na shares edges with 4 Na, 4 In and 2 Rh, and corners with 6 In. Through its 6 O, In shares edges with 4 Na, 4 In and 2 Rh, and corners with 6 Na. Through its 6 O, Rh shares edges with 6 Na and 6 In.", "The magnetic order is undecided, since the lowest states are too close to rank with confidence.", "The band gap is direct, at the zone-boundary point k = (0, 0, 1.5). Both edges of the gap belong to the minority spin. Here k is in the reciprocal axes of the conventional cell.", "Without a U, the gap in r²SCAN of a compound with moments on an open d shell can be several times too narrow."]}, "run_times": {"relaxation_and_ground_state": ["The learned potential PET-MAD, first guess at the structure, which DFT may not use (15 atoms): 8 s on 4 vCPUs (AMD EPYC).", "r²SCAN single point, 5 runs (15 atoms): from 9 s (98 k-points, light settings) to 17 s (6×6×6 k-mesh, spin-polarised) on 4 vCPUs (Intel Xeon), summing to 61 s.", "r²SCAN single point, 4 runs (30 atoms, spin-polarised): from 7 s (49 k-points, light settings) to 17 s (108 k-points) on 16 vCPUs (Intel Xeon), summing to 49 s.", "r²SCAN relaxation (15 atoms, 100 k-points, spin-polarised, 6 steps): 9 s on 16 vCPUs (Intel Xeon).", "r²SCAN single point with band energies, 2 runs (15 atoms, 6×6×6 k-mesh, spin-polarised): 11 s (bands at 12 k-points) and 20 s (bands at 101 k-points) on 16 vCPUs (Intel Xeon).", "Together these used 28 vCPU-minutes."]}}